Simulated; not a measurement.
{"formula": "AgNO3", "space_group": "Pbca", "property": "electric field gradients and quadrupole couplings", "method": {"name": "r²SCAN", "program": "dft", "known_error": "In our tests on 74 crystals, 83 quadrupole couplings of various elements lay typically 10% from the measured ones, and within 25% four times in five, though small ones can be far off."}, "notes": ["The gradients are for atoms at rest. Vzz is the tensor's principal value of largest size. A coupling is the size of eQVzz/h, for the isotope's tabulated quadrupole moment Q (Stone, IAEA, INDC(NDS)-0833, 2021). A site's number counts its element's sites in the structure's order.", "The remaining notes are on the crystal's structure and ground state.", "r²SCAN puts Cu's and Ag's filled d levels too high, so such a compound's gap is typically 0.8 to 1.5 eV too narrow, and can close."], "structure": {"cell": {"a": 6.945, "b": 7.258, "c": 10.09}, "sites": [["Ag", "8c", 0.1113, 0.0253, 0.1199], ["N", "8c", 0.1251, 0.133, 0.4033], ["O", "8c", 0.0055, 0.2101, 0.3292], ["O", "8c", 0.1324, 0.1702, 0.5252], ["O", "8c", 0.2379, 0.0153, 0.356]], "relaxed_in": "r²SCAN", "starting_structure": "a measured one from the Crystallography Open Database"}, "values": {"sites": {"Ag": {"Vzz_1e21_V_per_m2": 4.7, "asymmetry": 0.72}, "N": {"Vzz_1e21_V_per_m2": -0.89, "asymmetry": 0.35, "Vzz_axis": "at 85° to its shortest bond (to O)", "isotope": "14N", "quadrupole_coupling_size_MHz": 0.438, "highest_NQR_line_MHz": 0.367}, "O1": {"Vzz_1e21_V_per_m2": 21.3, "asymmetry": 0.75, "isotope": "17O", "quadrupole_coupling_size_MHz": 13.2, "highest_NQR_line_MHz": 3.64}, "O2": {"Vzz_1e21_V_per_m2": 21.7, "asymmetry": 0.66, "isotope": "17O", "quadrupole_coupling_size_MHz": 13.4, "highest_NQR_line_MHz": 3.76}, "O3": {"Vzz_1e21_V_per_m2": 21.3, "asymmetry": 0.73, "isotope": "17O", "quadrupole_coupling_size_MHz": 13.2, "highest_NQR_line_MHz": 3.65}}}, "ground_state": {"method": "r²SCAN", "program": "dft", "energy_above_hull_meV_per_atom": 0, "magnetic_order": "none"}, "notes_on_the_results": {"notes": ["By Löwdin's projections, N's p orbital along the axis of Vzz holds 1.16 electrons, and the two across it 0.98 each on average. These counts move charge from anions to cations, so they compare only between sites with like neighbours, and to about 0.03 electron. In our tests an imbalance of under 0.2 electron followed the gradient poorly."]}, "run_times": {"this_property": ["r²SCAN single point with electric field gradients (40 atoms, 90 k-points): 16 s on 16 vCPUs (AMD EPYC).", "r²SCAN single point (40 atoms, 90 k-points): 26 s on 16 vCPUs (AMD EPYC).", "Together these used 11 vCPU-minutes."]}}